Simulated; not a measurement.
{"formula": "La2Ni2In", "space_group": "Pbam", "property": "relaxed structure and formation energy", "method": {"name": "r²SCAN", "program": "dft", "known_error": "On alloys and other crystals with few anions or none in our tests, it missed measured formation enthalpies by 0.05 eV per atom and volumes by 1.5% on average."}, "notes": ["A learned potential took the relaxation's first steps, and DFT finished it. No distortion of lower symmetry was looked for, except any that an order of spins or orbitals brings, so the crystal may be unstable against one.", "The hull is built from a list of measured and predicted phases of these elements, in the same method. Most of those were relaxed by a learned potential and then loosely by DFT, which in a few left the potential's cell as it was.", "In our tests the cohesive energies of 22 transition metals missed by 0.4 eV per atom on average, and a compound carries its elements' errors in proportion.", "The states at the Fermi level are averaged over about 0.1 eV.", "A label such as La1 counts that element's sites, in the structure's order.", "The formation energy is relative to double hcp La, ferromagnetic fcc Ni and tetragonal In.", "The relaxed crystal is itself among the listed phases, one from the Materials Project."], "caution": "Some of these results are doubtful; see the notes after them.", "values": {"formation_energy_eV_per_atom": -0.448, "energy_above_hull_meV_per_atom": 0, "cohesive_energy_eV_per_atom": 4.36, "band_gap_eV": 0.0, "states_at_fermi_level_per_eV_per_atom": 0.61, "unenhanced_sommerfeld_coefficient_mJ_per_K2_per_mol_of_atoms": 1.44, "density_g_per_cm3": 7.41, "volume_Å3_per_atom": 22.87, "magnetic_order": "none", "dimensions_of_bonding": 3, "is_polar": false, "nearest_neighbours_Å": {"Ni–Ni": 2.45, "La–Ni": 2.93, "Ni–In": 2.95}, "neighbours": {"La1": "6 Ni (2 at 2.93, 2 at 2.96 and 2 at 3.05 Å), 4 In (2 at 3.38 and 2 at 3.39 Å) and 7 La at 3.88 to 4.02 Å", "La2": "6 Ni (2 at 2.96, 2 at 3.00 and 2 at 3.06 Å), 4 In at 3.48 Å and 7 La at 3.88 to 4.05 Å", "Ni1": "2 Ni at 2.45 and 2.50 Å (111° apart), 1 In at 2.95 Å and 6 La (4 at 2.96 and 2 at 3.06 Å)", "Ni2": "1 Ni at 2.50 Å, 6 La (2 at 2.93, 2 at 3.00 and 2 at 3.05 Å) and 2 In at 3.03 and 3.07 Å", "In": "3 Ni (1 at 2.95, 1 at 3.03 and 1 at 3.07 Å) and 8 La (2 at 3.38, 2 at 3.39 and 4 at 3.48 Å)"}, "shortest_distances_of_other_pairs_Å": {"In–In": 3.89}, "lowest_mixture_of_other_formulas": [{"formula": "La11Ni4In9", "space_group": "Cmmm", "share_of_atoms": 0.533, "formation_energy_eV_per_atom": -0.584, "structure_is_from": "the Materials Project"}, {"formula": "La7Ni16", "space_group": "I-42m", "share_of_atoms": 0.398, "formation_energy_eV_per_atom": -0.278, "structure_is_from": "the Materials Project"}, {"formula": "LaNi", "space_group": "Cmcm", "share_of_atoms": 0.069, "formation_energy_eV_per_atom": -0.264, "structure_is_from": "the Materials Project"}], "energy_above_that_mixture_meV_per_atom": -8}, "measured": ["Measured on La2Ni2In (P4/mbm): Sommerfeld coefficient 2.6 mJ/(K² mol of atoms) (from 1 to 4 K, from the heat capacity, on single crystals).", "Measured on La2Ni2In (tetragonal Mo2FeB2 type, P4/mbm): band gap 0 eV (metallic, no gap).", "Measured on La2Ni2In (P4/mbm): band gap 0 eV (a metal, no gap)."], "structure": {"cell": {"a": 7.62, "b": 15.438, "c": 3.888}, "sites": [["La", "4g", 0.1097, 0.2161, 0], ["La", "4g", 0.2446, 0.9641, 0], ["Ni", "4h", 0.0549, 0.0744, 0.5], ["Ni", "4h", 0.1915, 0.8184, 0.5], ["In", "4h", 0.0737, 0.6284, 0.5]], "relaxed_in": "r²SCAN", "before_relaxation": {"source": "a calculated one from the Materials Project", "space_group": "Pbam", "cell": {"a": 7.534, "b": 15.403, "c": 3.892}, "sites": [["La", "4g", 0.1073, 0.2165, 0], ["La", "4g", 0.2455, 0.9641, 0], ["Ni", "4h", 0.0566, 0.0734, 0.5], ["Ni", "4h", 0.1926, 0.8197, 0.5], ["In", "4h", 0.0759, 0.6291, 0.5]]}}, "notes_on_the_results": {"notes": ["Another structure of this formula, one built by analogy with a form of Sm₂Ni₂In, in space group Cmmm, lies 4 meV per atom below the crystal, which counts as a tie, and has nearly the same volume.", "No lower state came from starting with parallel or opposed spins."]}, "run_times": {"relaxation_and_ground_state": ["r²SCAN single point, 3 runs (20 atoms): from 71 s (80 k-points, light settings) to 4.1 min (24 k-points, spin-polarised) on 4 vCPUs (Intel Xeon), summing to 6.7 min.", "r²SCAN single point, 9 runs: from 48 s (20 atoms, 80 k-points, spin-polarised, light settings) to 2.6 min (40 atoms, 48 k-points, spin-polarised, light settings) on 16 vCPUs, summing to 12 min.", "r²SCAN relaxation (20 atoms, 100 k-points, 6 steps): 4.0 min on 16 vCPUs (Intel Xeon).", "r²SCAN single point with band energies (20 atoms, 96 k-points, bands at 112 k-points): 36 s on 16 vCPUs (AMD EPYC).", "Together these used 5.0 vCPU-hours."]}}